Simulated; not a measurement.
{"formula": "C6H4Ag2N2O5", "space_group": "P2_1/c", "property": "point defect", "of": {"defect": "Cl on O's site", "site": ["O", "4e", 0.1827, 0.5153, 0.2465]}, "method": {"name": "DD-RSH-CAM supercell at one k-point, with the atoms held where r²SCAN+rVV10 left them after a search in PBEsol, and corrected for its size", "program": "VASP 6.6.1, with our DFT code for the band gap and the permittivities, and pydefect 0.10.1 for the correction", "known_error": "Seventeen donors' levels were 0.19 eV from measured ones on average, but the six deeper than 0.1 eV were 0.4 off and the worst 1.7."}, "notes": ["Charges from +1 to −1 were calculated, in a supercell of 228 atoms whose images lie 12.1 Å apart. There, at one mean-value k-point, away from Γ, VASP relaxed 13 defect structures with PBEsol, and then, with r²SCAN+rVV10, the best at each charge that the defect held. A relaxation stops, often at its first step in the second functional, once it is predicted to gain under 4 meV more in the first or 8 meV in the second, and that gain is counted. One that runs out of steps may have up to 50 meV left. The size correction (after Kumagai and Oba) uses a static permittivity taken as 5.9 to 6.5 by axis. In our DFT code's perturbation theory with r²SCAN a polar vibration is too near zero in frequency to fix the permittivity, and that vibration is taken as real and very soft. Of three sites it is on the one that is lowest at a charge of +1, by 0.62 and 0.75 eV in PBEsol. Its other charges were started only there, and on another site its levels may differ. Of the five sites that O has, only three were calculated.", "Only the nearest neighbours are listed, so longer bonds may be left out.", "In our tests on nine oxides of Zn, Cd or main-group metals, DD-RSH-CAM's gap was always wider than the measured one, by 0.7 eV on average. So this gap may be too wide, and levels may lie nearer one edge or both than is given.", "The remaining notes are on the crystal's structure and ground state.", "r²SCAN+rVV10 puts Cu's and Ag's filled d levels too high, so such a compound's gap is typically 0.6 to 1.1 eV too narrow, and can close."], "caution": "Some of these results are doubtful; see the notes after them.", "values": {"host_band_gap_eV": 4.85, "stable_charges": [1, 0], "further_charges_may_be_stable": true, "transition_levels": [{"charges": "+1/0", "above_valence_band_eV": null, "below_conduction_band_eV": null}]}, "structure": {"cell": {"a": 7.328, "b": 15.986, "c": 7.134, "beta": 113.2}, "sites": [["Ag", "4e", 0.0212, 0.1107, 0.4673], ["Ag", "4e", 0.2587, 0.604, 0.8402], ["C", "4e", 0.0412, 0.1891, 0.9873], ["C", "4e", 0.2276, 0.2194, 0.1588], ["C", "4e", 0.352, 0.0697, 0.2712], ["C", "4e", 0.3712, 0.1639, 0.285], ["C", "4e", 0.4225, 0.1697, 0.8276], ["C", "4e", 0.4347, 0.7247, 0.5473], ["O", "4e", 0.0121, 0.1112, 0.9759], ["O", "4e", 0.0681, 0.7423, 0.6337], ["O", "4e", 0.1827, 0.5153, 0.2465], ["O", "4e", 0.2732, 0.0374, 0.3819], ["O", "4e", 0.424, 0.0315, 0.1638], ["N", "4e", 0.255, 0.1981, 0.6834], ["N", "4e", 0.4616, 0.6927, 0.068], ["H", "4e", 0.1632, 0.5072, 0.372], ["H", "4e", 0.3259, 0.5241, 0.2868], ["H", "4e", 0.2993, 0.7031, 0.4263], ["H", "4e", 0.442, 0.1026, 0.8461]], "relaxed_in": "r²SCAN+rVV10", "starting_structure": "a measured one from the Crystallography Open Database"}, "ground_state": {"method": "r²SCAN+rVV10", "program": "our DFT code", "energy_above_hull_meV_per_atom": 235, "magnetic_order": "none"}, "notes_on_the_results": {"notes": ["VASP then ran DD-RSH-CAM on two of the defect's structures and on the perfect cell, with the atoms held. Those are the states that were stable in r²SCAN or might become so, and the hybrid hasn't tested any other charge. The valence-band top is the perfect cell's highest level, moved by r²SCAN's step from its k-point to the true top, and the gap of 4.8 eV is DD-RSH-CAM's by our DFT code. DD-RSH-CAM's share of exact exchange falls from 100% at short range to 28% at long range, which is the inverse of the crystal's electronic permittivity, and is half way between at 0.4 Å.", "As the Fermi level rises through the gap, the defect's charge goes from +1 to 0. (+1/0) isn't settled: at a charge of 0, the search for a trapped electron found only one that has at most a quarter of its orbital on any one atom, and whose depth this method can't give. Such a carrier can still be a small polaron that one atom shares with its neighbours. By r²SCAN or r²SCAN+rVV10, with the self-interaction taken out, most that we examined had over two thirds of their orbital on seven atoms. It isn't known whether the defect can turn negative.", "Counting from the valence-band top, the study from r²SCAN+rVV10's energies, in HSE06's gap of 2.9 eV, has (+1/0) not settled.", "At a charge of +1, it has 2 H at 1.92 to 2.01 Å, where O had 2 H at 0.98 Å, and lies 0.4 Å off the site, and 2 H atoms have moved 1.0 to 1.3 Å away from the defect's site.", "At a charge of +1, DD-RSH-CAM leaves a force of 1.6 eV/Å, net of any in the perfect cell, on an atom, so that state might gain up to some tenths of an eV by relaxing.", "At a charge of −1 the extra electrons spread widely from each of the search's usual starting structures that settled in PBEsol, whose conduction band lies too low. A DX centre isn't ruled out.", "These further numbers aren't settled. By DD-RSH-CAM's own states, at +1 and 0, (+1/0) lies 1.12 eV inside the conduction band.", "The remaining notes are on the crystal's structure and ground state.", "Its volume ends 7% smaller than in the measured structure from which it began."]}, "run_times": {"this_property": ["Our DFT code, r²SCAN DFPT permittivity and Born charges with their ground state (76 atoms, 20 k-points, further k-points of its own for the field's response): 3.4 min on 16 vCPUs (Intel Xeon).", "Our DFT code, RPA@r²SCAN dielectric matrix at one q-point with its ground state (76 atoms, 2 k-points, 3,205 empty bands, 100 eV screening cutoff): 7.5 min on 16 vCPUs (AMD EPYC).", "Our DFT code, DD-RSH-CAM single point (76 atoms, 12 k-points): 4.9 min on 32 vCPUs (AMD EPYC).", "Our DFT code, DD-RSH-CAM's screened stand-in single point with band energies (76 atoms, 12 k-points, bands at 3 k-points): 8.2 min on 32 vCPUs (Intel Xeon).", "Our DFT code, r²SCAN single point, 2 runs (76 atoms): 12 s (16 k-points) and 37 s (60 k-points) on 16 vCPUs (AMD EPYC).", "Our DFT code, r²SCAN single point with band energies, 3 runs (76 atoms): from 24 s (24 k-points, bands at 4 k-points) to 32 s (16 k-points, bands at 49 k-points) on 16 vCPUs (AMD EPYC), summing to 81 s.", "Our DFT code, HSE06 single point with band energies (76 atoms, 12 k-points, bands at 2 k-points): 6.3 min on 32 vCPUs (AMD EPYC).", "Our DFT code, r²SCAN DFPT Γ-point phonons, permittivity and Born charges with their ground state (76 atoms, 20 k-points, further k-points of its own for the field's response): 24 min on 16 vCPUs (AMD EPYC).", "Our DFT code, r²SCAN DFPT Γ-point phonons with their ground state (76 atoms, 84 k-points): 37 min on 16 vCPUs (Intel Xeon).", "pydefect, finite-size charge corrections, 26 runs: 2 to 11 s each on 4 vCPUs, summing to 1.9 min.", "Its runs, timed or not, include those on the perfect crystal, and the semilocal search for the defect's structures."]}}